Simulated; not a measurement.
{"formula": "CaAl2", "space_group": "P6_3/mmc", "property": "optical response and colour of a metal", "method": {"name": "r²SCAN", "program": "dft", "known_error": "In our tests on 21 metals, its reflectance near 633 nm missed the measured one by 4 percentage points in the median, but by 19 to 28 in copper, TiN and AuAl₂, and in an earlier test by 38 in VN."}, "notes": ["The spectrum is that of independent particles, without local fields or spin–orbit coupling. The free electrons' damping isn't calculated, but taken as 0.1 eV. The transitions between bands are smeared by 0.1 eV, and their lifetimes, which would smooth peaks and dips, are left out.", "A reflectance is a flat surface's at normal incidence, and the colour is that of its mirror reflection in daylight. They and ε are means over polarisations. The film is free-standing and has that mean ε, and the sunlight is AM1.5G. The sphere is far smaller than the wavelength, and a value for a range is a mean over photon energy. The dip is the lowest clear local minimum from 390 to 750 nm, and its place is only rough.", "The lowest plasmon is taken as the first energy at which ε₁ rises through zero with an ε₂ under 2, or under 5 if that zero is sharp. The strongest peak of energy loss can lie far higher. Over 8 eV ε₁ often grazes zero, so the plasmon can be many eV wide, and another zero could have counted. Its energy hasn't been tested against measurement."], "structure": {"cell": {"a": 5.635, "c": 9.281}, "sites": [["Ca", "4f", "1/3", "2/3", 0.067], ["Al", "2a", 0, 0, 0], ["Al", "6h", 0.8313, 0.6626, 0.25]], "relaxed_in": "r²SCAN", "starting_structure": "a calculated one from the Alexandria database"}, "values": {"unscreened_plasma_energy_of_free_electrons_eV": 4.84, "least_unscreened_plasma_energy_over_polarisations_eV": 4.45, "polarisation_of_plasmon_and_onset": "across c", "lowest_plasmon_eV": 13.15, "interband_onset_eV": null, "reflectance_percent": {"450 nm": 61, "550 nm": 57, "633 nm": 56, "650 nm": 57}, "permittivity_at_633_nm": {"ε1": -3.2, "ε2": 16}, "dip_in_reflectance": {"wavelength_nm": 600, "reflectance_percent": 56}, "interband_ε2": {"0.5 eV": 108, "0.75 eV": 57, "1 eV": 34, "1.25 eV": 27, "1.5 eV": 17, "2 eV": 16, "3 eV": 14, "5 eV": 5.1}, "plasmonic_quality_−ε1/ε2_at_633_nm": 0.2, "colour_CIELAB": {"L*": 80, "a*": 1, "b*": -3, "C*": 3}, "sunlight_absorbed_by_an_opaque_piece_percent": 32, "daylight_through_a_10_nm_film_percent": 25, "width_of_hyperbolic_range_eV": 0.0, "absorption_of_a_small_sphere_in_water_um2_per_um3": {"400 to 700 nm": 16, "700 to 1350 nm": 4.9}, "mean_interband_ε2_from_800_to_2500_nm": 44}, "ground_state": {"method": "r²SCAN", "program": "dft", "energy_above_hull_meV_per_atom": 16, "magnetic_order": "none"}, "notes_on_the_results": {"notes": ["The free electrons' plasma energy is 4.84 eV (5.0 across c and 4.5 along c). The plasmon is given for light polarised across c, where the crystal conducts best. That polarisation's ε₁ first rises through zero at 1.91 eV, but with an ε₂ of 16 that is too damped to count as a plasmon. The lowest zero that is sharp, or has little loss, is the plasmon at 13.15 eV.", "Up to 8 eV, the mean ε₂ of the transitions between bands has a local peak of 17 at 2.3 eV. For light polarised across c, the ε₂ of the transitions between bands is already over 1 at 0.3 eV, the lowest energy that is looked at, so no onset is given. A clear window, in which it stays under 1 just above the plasmon, is looked for only where the plasmon lies under 5 eV.", "At 633 nm, by axis, ε is 0.12 + 18i across c and −9.7 + 12i along c. Depending on the polarisation, it reflects 52% across c and 66% along c, a contrast of 14 points.", "The absorption of a small sphere of it in water has no strong, clear peak between 0.5 and 5 eV, but rises to 98 μm² per μm³ by 5 eV. The sphere's plasmon needs ε₁ near −3.5 and a small ε₂.", "From 1.91 eV to 1.96 eV, ε₁ is negative for one polarisation and positive for another. But to count as hyperbolic it has to be larger in size than ε₂ in both, and no such range is 0.05 eV wide. Within that stretch it comes nearest at 1.92 eV, where ε is 0.23 + 17i across c and −11 + 12i along c.", "The remaining notes are on the crystal's structure and ground state.", "The crystal lies 16 meV per atom above another structure of this formula, a measured one (COD 1010450) in space group Fd-3m."]}, "run_times": {"this_property": ["r²SCAN single point with independent-particle optics (12 atoms, 320 k-points, 128 bands, k·p interpolation between the k-points): 83 s on 4 vCPUs (AMD EPYC)."]}}